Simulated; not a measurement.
{"series": "A molecule breaks one of a surface atom's bonds (the etchant: HF; the proton's relay: H₂O; the surface: β-Si₃N₄(0001) with 6.0 NH₂ and 6.0 NH per nm²; the site: 1; the atom's end groups at first: F; the reacting element: Ge; the kind of bond: one to the solid; the earlier steps' gas: HF)", "what_changes": "the number of earlier steps on that atom", "about": "These values are gathered from the members' own records, and the series may have further members that aren't given here. A pair of members is compared in the methods that have both. The methods disagree on it if two put it in opposite orders, each by more than any stated margin, and it's otherwise too close to tell if one is within that margin. Signs are counted likewise. A percentage is null where the mean size is within the margin. Agreement between methods doesn't show that they're right.", "quantities": [{"quantity": "the barrier from the lowest earlier minimum on the surface to the saddle, in eV"}, {"quantity": "the largest rise on the whole way from the reactants to the products, any desorption included, in eV", "methods_and_checks": [{"for": ["0, (*N)₂(*NH)GeF, bond to *NH (a back bond)"], "about": "Plane-wave PAW DFT on slabs in VASP 6.6.1, with no zero-point terms. A learned potential proposed the structures, r²SCAN+rVV10 converged them, and any other method is a single point on those. Where 17 saddles from the same search were set against experiments, mostly for small molecules on silicon and metals, r²SCAN+rVV10's energy from the gas was off by 0.38 eV on average (70% of their mean size), and too low in 16. Against seven measured activation energies of eliminations from silanes, halodisilanes and germanes in the gas, r²SCAN+rVV10 with zero-point terms was off by 0.18 eV on average (8%), and missed our mark on the changes between like reactions (0.28 eV off, or about 100% of their mean size). On those molecules ωB97M-V (7%) and CCSD(T) (5%) met our marks. The highest step of one atom's removal didn't predict the measured activation energies of eight whole etches of Si and SiO₂, and missed our mark. Three of those, all by halogens or their atoms, had a stage for which no path to a stable product was found, and the other five were off by 0.8 eV on average (about 80%). These checks, and any counts of repeated searches, are from calculations in our DFT code, another code. The quickest 26 of 28 steps that were searched afresh in both codes had the same sort of outcome, though in one a search found only a part of the path. Their r²SCAN+rVV10 barriers and other energies differed by a mean 0.018 eV (under 2%), and by at most 0.05 eV but for two reaction energies (0.13 and 0.28 eV), whose searches probably found different products. The other 2 weren't compared. RPBE has no dispersion term, so can put a state that dispersion binds, as it does a large adsorbed molecule, far too high. The methods' agreement is therefore also counted without it. A value “on a cluster” is a hybrid's on the slab, corrected to the named method on a cluster that is cut from it, and so isn't independent of that hybrid's."}, {"for": ["1, (*N)₂GeF₂, bond to *N (a back bond)"], "about": "Plane-wave PAW DFT on slabs in VASP 6.6.1, with no zero-point terms. A learned potential proposed the structures, r²SCAN+rVV10 converged them, and any other method is a single point on those. Where 17 saddles from the same search were set against experiments, mostly for small molecules on silicon and metals, r²SCAN+rVV10's energy from the gas was off by 0.38 eV on average (70% of their mean size), and too low in 16. Against seven measured activation energies of eliminations from silanes, halodisilanes and germanes in the gas, r²SCAN+rVV10 with zero-point terms was off by 0.18 eV on average (8%), and missed our mark on the changes between like reactions (0.28 eV off, or about 100% of their mean size). On those molecules ωB97M-V (7%) and CCSD(T) (5%) met our marks. The highest step of one atom's removal didn't predict the measured activation energies of eight whole etches of Si and SiO₂, and missed our mark. Three of those, all by halogens or their atoms, had a stage for which no path to a stable product was found, and the other five were off by 0.8 eV on average (about 80%). These checks, and any counts of repeated searches, are from calculations in our DFT code, another code. The quickest 26 of 28 steps that were searched afresh in both codes had the same sort of outcome, though in one a search found only a part of the path. Their r²SCAN+rVV10 barriers and other energies differed by a mean 0.018 eV (under 2%), and by at most 0.05 eV but for two reaction energies (0.13 and 0.28 eV), whose searches probably found different products. The other 2 weren't compared. RPBE has no dispersion term, so can put a state that dispersion binds, as it does a large adsorbed molecule, far too high. The methods' agreement is therefore also counted without it."}], "agreement": {"margin": 0.03, "all methods but CCSD(T) on a cluster and RPBE and ωB97M-V on a cluster": {"on_each_pair's_order": {"agree": 1, "disagree": 0}}, "all methods": {"on_each_pair's_order": {"agree": 1, "disagree": 0}}, "HSE06-D3(BJ) against r²SCAN+rVV10": {"on_each_pair's_order": {"agree": 1, "disagree": 0}, "mean_difference": 0.125, "mean_absolute_difference_as_percent_of_the_mean_size": 11.5}, "rev-vdW-DF2 against r²SCAN+rVV10": {"on_each_pair's_order": {"agree": 1, "disagree": 0}, "mean_difference": 0.015, "mean_absolute_difference_as_percent_of_the_mean_size": 1.4}, "RPBE against r²SCAN+rVV10": {"on_each_pair's_order": {"agree": 1, "disagree": 0}, "mean_difference": 0.245, "mean_absolute_difference_as_percent_of_the_mean_size": 22.5}}}, {"quantity": "the saddle's energy from the gas, in eV"}, {"quantity": "the adsorption energy, in eV", "methods_and_checks": [{"for": ["0, (*N)₂(*NH)GeF, bond to *NH (a back bond)"], "about": "Plane-wave PAW DFT on slabs in VASP 6.6.1, with no zero-point terms. A learned potential proposed the structures, r²SCAN+rVV10 converged them, and any other method is a single point on those. Where 17 saddles from the same search were set against experiments, mostly for small molecules on silicon and metals, r²SCAN+rVV10's energy from the gas was off by 0.38 eV on average (70% of their mean size), and too low in 16. Against seven measured activation energies of eliminations from silanes, halodisilanes and germanes in the gas, r²SCAN+rVV10 with zero-point terms was off by 0.18 eV on average (8%), and missed our mark on the changes between like reactions (0.28 eV off, or about 100% of their mean size). On those molecules ωB97M-V (7%) and CCSD(T) (5%) met our marks. The highest step of one atom's removal didn't predict the measured activation energies of eight whole etches of Si and SiO₂, and missed our mark. Three of those, all by halogens or their atoms, had a stage for which no path to a stable product was found, and the other five were off by 0.8 eV on average (about 80%). These checks, and any counts of repeated searches, are from calculations in our DFT code, another code. The quickest 26 of 28 steps that were searched afresh in both codes had the same sort of outcome, though in one a search found only a part of the path. Their r²SCAN+rVV10 barriers and other energies differed by a mean 0.018 eV (under 2%), and by at most 0.05 eV but for two reaction energies (0.13 and 0.28 eV), whose searches probably found different products. The other 2 weren't compared. RPBE has no dispersion term, so can put a state that dispersion binds, as it does a large adsorbed molecule, far too high. The methods' agreement is therefore also counted without it. A value “on a cluster” is a hybrid's on the slab, corrected to the named method on a cluster that is cut from it, and so isn't independent of that hybrid's."}, {"for": ["1, (*N)₂GeF₂, bond to *N (a back bond)"], "about": "Plane-wave PAW DFT on slabs in VASP 6.6.1, with no zero-point terms. A learned potential proposed the structures, r²SCAN+rVV10 converged them, and any other method is a single point on those. Where 17 saddles from the same search were set against experiments, mostly for small molecules on silicon and metals, r²SCAN+rVV10's energy from the gas was off by 0.38 eV on average (70% of their mean size), and too low in 16. Against seven measured activation energies of eliminations from silanes, halodisilanes and germanes in the gas, r²SCAN+rVV10 with zero-point terms was off by 0.18 eV on average (8%), and missed our mark on the changes between like reactions (0.28 eV off, or about 100% of their mean size). On those molecules ωB97M-V (7%) and CCSD(T) (5%) met our marks. The highest step of one atom's removal didn't predict the measured activation energies of eight whole etches of Si and SiO₂, and missed our mark. Three of those, all by halogens or their atoms, had a stage for which no path to a stable product was found, and the other five were off by 0.8 eV on average (about 80%). These checks, and any counts of repeated searches, are from calculations in our DFT code, another code. The quickest 26 of 28 steps that were searched afresh in both codes had the same sort of outcome, though in one a search found only a part of the path. Their r²SCAN+rVV10 barriers and other energies differed by a mean 0.018 eV (under 2%), and by at most 0.05 eV but for two reaction energies (0.13 and 0.28 eV), whose searches probably found different products. The other 2 weren't compared. RPBE has no dispersion term, so can put a state that dispersion binds, as it does a large adsorbed molecule, far too high. The methods' agreement is therefore also counted without it."}], "agreement": {"margin": 0.03, "all methods but CCSD(T) on a cluster and RPBE and ωB97M-V on a cluster": {"on_each_pair's_order": {"agree": 1, "disagree": 0}}, "all methods": {"on_each_pair's_order": {"agree": 1, "disagree": 0}}, "HSE06-D3(BJ) against r²SCAN+rVV10": {"on_each_pair's_order": {"agree": 1, "disagree": 0}, "mean_difference": 0.165, "mean_absolute_difference_as_percent_of_the_mean_size": 10.9}, "rev-vdW-DF2 against r²SCAN+rVV10": {"on_each_pair's_order": {"agree": 1, "disagree": 0}, "mean_difference": 0.12, "mean_absolute_difference_as_percent_of_the_mean_size": 7.9}, "RPBE against r²SCAN+rVV10": {"on_each_pair's_order": {"agree": 1, "disagree": 0}, "mean_difference": 0.84, "mean_absolute_difference_as_percent_of_the_mean_size": 55.4}}}, {"quantity": "the reaction energy, in eV", "methods_and_checks": [{"for": ["0, (*N)₂(*NH)GeF, bond to *NH (a back bond)"], "about": "Plane-wave PAW DFT on slabs in VASP 6.6.1, with no zero-point terms. A learned potential proposed the structures, r²SCAN+rVV10 converged them, and any other method is a single point on those. Where 17 saddles from the same search were set against experiments, mostly for small molecules on silicon and metals, r²SCAN+rVV10's energy from the gas was off by 0.38 eV on average (70% of their mean size), and too low in 16. Against seven measured activation energies of eliminations from silanes, halodisilanes and germanes in the gas, r²SCAN+rVV10 with zero-point terms was off by 0.18 eV on average (8%), and missed our mark on the changes between like reactions (0.28 eV off, or about 100% of their mean size). On those molecules ωB97M-V (7%) and CCSD(T) (5%) met our marks. The highest step of one atom's removal didn't predict the measured activation energies of eight whole etches of Si and SiO₂, and missed our mark. Three of those, all by halogens or their atoms, had a stage for which no path to a stable product was found, and the other five were off by 0.8 eV on average (about 80%). These checks, and any counts of repeated searches, are from calculations in our DFT code, another code. The quickest 26 of 28 steps that were searched afresh in both codes had the same sort of outcome, though in one a search found only a part of the path. Their r²SCAN+rVV10 barriers and other energies differed by a mean 0.018 eV (under 2%), and by at most 0.05 eV but for two reaction energies (0.13 and 0.28 eV), whose searches probably found different products. The other 2 weren't compared. RPBE has no dispersion term, so can put a state that dispersion binds, as it does a large adsorbed molecule, far too high. The methods' agreement is therefore also counted without it. A value “on a cluster” is a hybrid's on the slab, corrected to the named method on a cluster that is cut from it, and so isn't independent of that hybrid's."}, {"for": ["1, (*N)₂GeF₂, bond to *N (a back bond)"], "about": "Plane-wave PAW DFT on slabs in VASP 6.6.1, with no zero-point terms. A learned potential proposed the structures, r²SCAN+rVV10 converged them, and any other method is a single point on those. Where 17 saddles from the same search were set against experiments, mostly for small molecules on silicon and metals, r²SCAN+rVV10's energy from the gas was off by 0.38 eV on average (70% of their mean size), and too low in 16. Against seven measured activation energies of eliminations from silanes, halodisilanes and germanes in the gas, r²SCAN+rVV10 with zero-point terms was off by 0.18 eV on average (8%), and missed our mark on the changes between like reactions (0.28 eV off, or about 100% of their mean size). On those molecules ωB97M-V (7%) and CCSD(T) (5%) met our marks. The highest step of one atom's removal didn't predict the measured activation energies of eight whole etches of Si and SiO₂, and missed our mark. Three of those, all by halogens or their atoms, had a stage for which no path to a stable product was found, and the other five were off by 0.8 eV on average (about 80%). These checks, and any counts of repeated searches, are from calculations in our DFT code, another code. The quickest 26 of 28 steps that were searched afresh in both codes had the same sort of outcome, though in one a search found only a part of the path. Their r²SCAN+rVV10 barriers and other energies differed by a mean 0.018 eV (under 2%), and by at most 0.05 eV but for two reaction energies (0.13 and 0.28 eV), whose searches probably found different products. The other 2 weren't compared. RPBE has no dispersion term, so can put a state that dispersion binds, as it does a large adsorbed molecule, far too high. The methods' agreement is therefore also counted without it."}], "agreement": {"margin": 0.03, "all methods but CCSD(T) on a cluster and RPBE and ωB97M-V on a cluster": {"on_each_pair's_order": {"agree": 1, "disagree": 0}}, "all methods": {"on_each_pair's_order": {"agree": 1, "disagree": 0}}, "HSE06-D3(BJ) against r²SCAN+rVV10": {"on_each_pair's_order": {"agree": 1, "disagree": 0}, "mean_difference": 0.22, "mean_absolute_difference_as_percent_of_the_mean_size": 31.9}, "rev-vdW-DF2 against r²SCAN+rVV10": {"on_each_pair's_order": {"agree": 1, "disagree": 0}, "mean_difference": 0.13, "mean_absolute_difference_as_percent_of_the_mean_size": 18.8}, "RPBE against r²SCAN+rVV10": {"on_each_pair's_order": {"agree": 1, "disagree": 0}, "mean_difference": 0.455, "mean_absolute_difference_as_percent_of_the_mean_size": 65.9}}}]}